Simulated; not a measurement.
{"what": "the Zr 3d, Al 2p and O 1s XPS lines at a defect", "defect": "a vacancy of O", "place": "0.3 Å into the amorphous Al₂O₃ from interface 2, amorphous ZrO₂ over amorphous Al₂O₃", "stack": "amorphous ZrO₂ on amorphous Al₂O₃", "series": ["XPS lines: the O vacancy in a stack of amorphous ZrO₂ on amorphous Al₂O₃, by its depth at interface 2, amorphous ZrO₂ over amorphous Al₂O₃"], "model": "The clean cell has 250 atoms and is 11.0 × 11.0 Å in the plane. It repeats 12 Å of amorphous ZrO₂ and 11 Å of amorphous Al₂O₃, with no vacuum. The periodic stack has 12 Å of amorphous ZrO₂ and 11 Å of amorphous Al₂O₃, with two abrupt interfaces and no hydrogen. Both glasses were melted and quenched together, with walls to keep their cations from mixing, on the learned potential NEP89, and then annealed on the learned potential PET-MAD, while a restraint kept the layers from polarising along the normal. This one was chosen from 8 that r²SCAN relaxed, by their energies, gaps, built-in fields and odd coordinations. It was made with Hf, of which Zr then replaced all. r²SCAN aged it by keeping whichever of 294 local disturbances lowered it, and relaxed its atoms and its period at a fixed area. The glass rearranged a little on that replacement, with atoms moving by up to 1.3 Å. It is one model of many possible local structures.", "method": "XPS binding energies by ΔSCF in VASP 6.6.1, with plane waves to 420 eV and PAW potentials, in the screened hybrid HSE06, the meta-GGA r²SCAN and the GGA PBEsol, each self-consistent. A binding energy is the total energy with one core electron taken from one atom, less the ground state's, with the atoms held. The valence electrons relax about the hole. The hole is spherical and has no spin, and the other core electrons are frozen, so there are no multiplets, spin–orbit splittings, satellites or widths. The structures were relaxed beforehand in our DFT code's HSE06. The runs have the one k-point (¼, ¼, ¼). The electron leaves the cell, and the hole's periodic images are removed by this study's own solution of Komsa and Pasquarello's model, with the layers' calculated optical permittivities. That leaves a lone hole at its nearest interface, with the thick layer on each side going on for ever, and with any layer of under 8.5 Å between them as it is. No layer has free carriers. The defect has the lowest form that a search found near its site, from starts that were built by rule or proposed by learned potentials. It's named as it was built, and its bonds show what it became. Only a few of the added and near atoms have a hole. Most near ones were picked for a bond to an added atom or for the largest change of their potential in our DFT code, so they aren't typical. Each charge has the spin that a search for lower electronic states found in our DFT code, and keeps it with the hole. Of the charges that stayed at the defect, those given are up to three that HSE06 has lowest as the Fermi level crosses the gap of amorphous ZrO₂, with the one at its top, and the neutral one of a bare O vacancy. None under −4 was tried, and those over +4 only for some impurities and added protons. The defect's own images are removed by that model too, with static permittivities, and its cell is lined up with the clean stack at the far atoms. The PAW files are Al_GW, O and Zr_sv. VASP's warning from BRMIX comes once, as a charged cell's run starts from neutral atoms' densities, and is harmless there. Where mixing didn't settle, a run went on by direct minimisation, and any error from FEXCP is that first try's.", "known_errors": "Against measurements, this study's HSE06 values (r²SCAN's at metals) were off on average by 0.32 eV (28.4%) in 55 shifts of atoms at interfaces or defects (with the right sign in 50 of the 51 of 0.3 eV or more), 0.33 eV (12.1%) in 16 shifts between layers (with the right sign in 16 of the 16 of 0.3 eV or more) and 0.42 eV (42% of a typical shift of 1 eV) in 38 lines counted from another element's or from a metal's Fermi level. Our marks are 25% with nine right signs in ten for each of the first two groups, and 0.5 eV for the third. By those, the first misses. Without GeO₂'s values, whose miss led us to change Ge's PAW file, the first group was 0.29 eV (26.6%) off, and the first misses. 49 more measured values have no calculated one. A measured peak's assignment to a bonding is itself often inferred, and some were measured on another shell, as Ga's and Ge's 3d. Of the shifts in the first two groups, O's 12 were 0.50 eV (32.1%) off. As a test of the frozen core, HSE06's shifts between gas molecules were set against all-electron ΔSCF in PySCF: Zr 3d was, in one shift, 0.09 eV (4%) too large; Al 2p was, on average over 2 shifts, 0.15 eV (12%) off; O 1s was, on average over 15 shifts, 0.02 eV (1%) off. In r²SCAN, a cell of twice the area moved six shifts in three clean stacks by up to 0.04 eV (4% of a shift of 1 eV), and a 4 × 4 mesh of k-points by up to 0.01. A shift between two layers includes this model's interface dipole. Its error can only be judged from the band offsets, which have the functional's own error too. Over this study's defects the size checks average 0.02, 0.03 and 0.07 eV at charges 0, ±1 and ±2 (about 9, 3 and 6% of the initial-state changes), though far-reaching forms have none. At ±3 and ±4, where few have one, the correction for the defect's images averages 0.4 eV (25%). No higher charge has one, so those are the least sure. ", "notes": ["With the defect in charge +2, the defect has rebonded, and left the site at which it was built; O97 lies 1.8 Å from its own site in the clean stack; O42 has moved onto the site of O230; 7 bonds beyond the defect's own atoms have formed or broken, so the changes include a rearrangement of the stack."], "conventions": "A shift is positive where the binding energy is higher, and counts from a layer's mean line in the clean stack: Zr 3d and O 1s from that of the amorphous ZrO₂ and Al 2p from that of the amorphous Al₂O₃. A mean line is that of the layer's regular inner atoms, with their mean initial state and the mean screening of up to three of them. A shift's initial-state part is that of the core's Kohn–Sham level in the ground state, and its final-state part is the rest, which comes from how the hole is screened. Each binding energy is calculated as a difference from the same line in a gas, and put on an absolute scale by the measured Al 2p at 79.33 eV in Al(C₅H₇O₂)₃ (as given in Schaaf, Lawrence Berkeley Laboratory preprint LBL-4176, 1975, on an old scale that is probably about 0.2 eV low) and O 1s at 539.9 eV in H₂O (as given in Huang, J. Chem. Theory Comput., 20, 7990, 2024). A shift uses no measured value. The valence edge of amorphous ZrO₂ is its bulk's, at the layer's middle in the clean stack, in each functional's own bands, and a crystal's includes spin–orbit coupling. Its distance from this cell's last filled level is our DFT code's, with r²SCAN's for PBEsol. A measurement from the Fermi level is higher by that level's height over the edge. An IAO charge is an atom's charge in our DFT code's intrinsic atomic orbitals, in HSE06, without the hole. Atoms keep their numbers in the clean stack. A depth counts from the plane that divides two layers, which an interface's own atoms can lie on either side of. Interface 1 is amorphous ZrO₂ under amorphous Al₂O₃. Interface 2 is amorphous ZrO₂ over amorphous Al₂O₃. Added atoms follow the last. A change is an atom's binding energy with the defect, less its own in the clean stack. Places in Å count from the defect's centre, with z across the layers. In the model of the images the defect is three Gaussian charges of either sign, at that centre and 4 Å above and below it, which add up to its own and are fitted to the far atoms' levels. A size check is what a cell of twice the area, relaxed again, would add to a line's initial-state part, going by the potential at that atom in our DFT code's HSE06. The values don't include it.", "mean_lines_of_the_clean_stack": [{"line": "Zr 3d", "layer": "amorphous ZrO₂", "inner_atoms": 21, "of_which_a_hole_counts_in_the_mean": 3, "shift_eV": "the zero", "Zr 3d binding energy from the valence edge of amorphous ZrO₂, less that of gaseous ZrF₄ from the vacuum, eV": {"HSE06": -11.94, "r²SCAN": -11.14, "PBEsol": -10.84}, "standard_deviation_of_their_initial_state_shifts_in_PBEsol_eV": 0.17, "slope_of_the_layer's_initial_state_shifts_along_z_in_PBEsol_eV_per_nm": -0.05, "part of the line that is screening by the other layers, in the continuum model, eV": 0.04}, {"line": "O 1s", "layer": "amorphous ZrO₂", "inner_atoms": 39, "of_which_a_hole_counts_in_the_mean": 3, "shift_eV": "the zero", "O 1s binding energy from the valence edge of amorphous ZrO₂, eV": {"HSE06": 527.23, "r²SCAN": 527.95, "PBEsol": 528.38}, "standard_deviation_of_their_initial_state_shifts_in_PBEsol_eV": 0.19, "slope_of_the_layer's_initial_state_shifts_along_z_in_PBEsol_eV_per_nm": -0.05, "part of the line that is screening by the other layers, in the continuum model, eV": 0.04}, {"line": "Al 2p", "layer": "amorphous Al₂O₃", "inner_atoms": 23, "of_which_a_hole_counts_in_the_mean": 3, "shift_eV": "the zero", "Al 2p binding energy from the valence edge of amorphous ZrO₂, eV": {"HSE06": 71.8, "r²SCAN": 72.52, "PBEsol": 72.81}, "standard_deviation_of_their_initial_state_shifts_in_PBEsol_eV": 0.24, "slope_of_the_layer's_initial_state_shifts_along_z_in_PBEsol_eV_per_nm": -0.32, "part of the line that is screening by the other layers, in the continuum model, eV": -0.06}, {"line": "O 1s", "layer": "amorphous Al₂O₃", "inner_atoms": 39, "of_which_a_hole_counts_in_the_mean": 3, "shift_eV": {"HSE06": 0.86, "r²SCAN": 0.94, "PBEsol": 0.85}, "O 1s binding energy from the valence edge of amorphous ZrO₂, eV": {"HSE06": 528.09, "r²SCAN": 528.88, "PBEsol": 529.23}, "standard_deviation_of_their_initial_state_shifts_in_PBEsol_eV": 0.44, "slope_of_the_layer's_initial_state_shifts_along_z_in_PBEsol_eV_per_nm": -0.32, "part of the line that is screening by the other layers, in the continuum model, eV": -0.08}], "the_same_atoms_in_the_clean_stack": [{"atom": "Zr32", "place": "0.4 Å into the amorphous ZrO₂ from interface 2", "bonds_angstrom": {"O42": 1.978, "O108": 2.02, "O187": 2.046, "O230": 2.088, "O105": 2.154, "O203": 2.425}, "iao_charge": 1.64, "Zr 3d shift, eV": {"HSE06": -0.01, "r²SCAN": -0.01, "PBEsol": 0.01}, "parts_of_PBEsol's_shift_eV": {"initial_state": -0.18, "final_state": 0.19}}, {"atom": "Al143", "place": "2.1 Å into the amorphous Al₂O₃ from interface 2", "bonds_angstrom": {"O230": 1.79, "O174": 1.791, "O239": 1.851, "O203": 1.964, "O68": 1.975}, "iao_charge": 1.3, "Al 2p shift, eV": {"HSE06": 0.13, "r²SCAN": 0.11, "PBEsol": 0.09}, "parts_of_PBEsol's_shift_eV": {"initial_state": 0.26, "final_state": -0.17}}, {"atom": "O97", "place": "4.1 Å into the amorphous ZrO₂ from interface 2", "bonds_angstrom": {"Zr10": 2.073, "Zr33": 2.094, "Zr1": 2.11}, "bond_angles_degrees": [105, 123, 131], "iao_charge": -0.77, "O 1s shift, eV": {"HSE06": -0.26, "r²SCAN": -0.25, "PBEsol": -0.21}, "parts_of_PBEsol's_shift_eV": {"initial_state": -0.25, "final_state": 0.04}}, {"atom": "O68", "place": "1.9 Å into the amorphous Al₂O₃ from interface 2", "bonds_angstrom": {"Al122": 1.747, "Al135": 1.794, "Al143": 1.975}, "bond_angles_degrees": [93, 123, 137], "iao_charge": -0.91, "O 1s shift, eV": {"HSE06": 0.98, "r²SCAN": 1.04, "PBEsol": 0.94}, "parts_of_PBEsol's_shift_eV": {"initial_state": -0.13, "final_state": 1.07}}], "with_the_defect": [{"charge": "+2", "net_spin_moment_mu_B": 0, "Fermi levels at which our DFT code's HSE06 has it lowest of the charges that stayed at the defect, in eV over the valence edge of amorphous ZrO₂ where that layer comes nearest, in a gap of 5.06 eV": [0.0, 4.59], "place": "0.3 Å into the amorphous Al₂O₃ from interface 2", "new_bonds_angstrom": {"Zr4–O234": 2.52, "Zr19–O215": 2.49, "Zr32–O97": 2.09, "Zr33–O53": 2.18, "Zr34–O68": 2.76, "O42–Al143": 1.85}, "broken_bonds_angstrom": {"Zr1–O42": 4.37, "Zr4–O53": 2.84, "Zr10–O42": 4.11, "Zr33–O97": 4.33}, "atoms_with_a_hole": [{"atom": "Zr32", "which": "2.2 Å from the defect's centre", "place": "0.6 Å into the amorphous ZrO₂ from interface 2", "bonds_angstrom": {"O108": 1.993, "O42": 2.065, "O187": 2.073, "O97": 2.086, "O105": 2.129, "O203": 2.61}, "iao_charge": 1.7, "Zr 3d shift, eV": {"HSE06": 0.71, "r²SCAN": 0.68, "PBEsol": 0.66}, "parts_of_PBEsol's_shift_eV": {"initial_state": 0.52, "final_state": 0.14}, "change_eV": {"HSE06": 0.72, "r²SCAN": 0.69, "PBEsol": 0.66}, "parts_of_PBEsol's_change_eV": {"initial_state": 0.7, "final_state": -0.04}, "size_check_eV": 0.04}, {"atom": "Al143", "which": "1.7 Å from the defect's centre", "place": "2.0 Å into the amorphous Al₂O₃ from interface 2", "bonds_angstrom": {"O174": 1.794, "O42": 1.854, "O239": 1.869, "O203": 1.889, "O68": 2.04}, "iao_charge": 1.31, "Al 2p shift, eV": {"HSE06": 0.61, "r²SCAN": 0.58, "PBEsol": 0.54}, "parts_of_PBEsol's_shift_eV": {"initial_state": 0.72, "final_state": -0.18}, "change_eV": {"HSE06": 0.48, "r²SCAN": 0.47, "PBEsol": 0.45}, "parts_of_PBEsol's_change_eV": {"initial_state": 0.46, "final_state": -0.01}, "size_check_eV": 0.02}, {"atom": "O97", "which": "3.2 Å from the defect's centre", "place": "2.5 Å into the amorphous ZrO₂ from interface 2", "bonds_angstrom": {"Zr32": 2.086, "Zr1": 2.148, "Zr10": 2.196}, "bond_angles_degrees": [96, 120, 141], "iao_charge": -0.82, "O 1s shift, eV": {"HSE06": 0.8, "r²SCAN": 0.77, "PBEsol": 0.72}, "parts_of_PBEsol's_shift_eV": {"initial_state": 0.71, "final_state": 0.01}, "change_eV": {"HSE06": 1.06, "r²SCAN": 1.02, "PBEsol": 0.93}, "parts_of_PBEsol's_change_eV": {"initial_state": 0.96, "final_state": -0.03}, "size_check_eV": 0.04}, {"atom": "O68", "which": "2.4 Å from the defect's centre", "place": "1.6 Å into the amorphous Al₂O₃ from interface 2", "bonds_angstrom": {"Al122": 1.774, "Al135": 1.831, "Al143": 2.04, "Zr34": 2.759}, "iao_charge": -0.9, "O 1s shift, eV": {"HSE06": 1.45, "r²SCAN": 1.48, "PBEsol": 1.37}, "parts_of_PBEsol's_shift_eV": {"initial_state": 0.48, "final_state": 0.89}, "change_eV": {"HSE06": 0.46, "r²SCAN": 0.44, "PBEsol": 0.43}, "parts_of_PBEsol's_change_eV": {"initial_state": 0.61, "final_state": -0.18}, "size_check_eV": 0.03}], "near_atoms_angstrom": {"O42": [-0.08, 0.07, 0.18], "Al143": [0.13, -0.03, -1.66], "Zr34": [-0.5, -1.58, 1.27], "Zr32": [-0.52, 1.92, 0.98], "O68": [0.52, -1.99, -1.26], "O203": [-0.05, 1.85, -1.59], "O187": [1.42, 2.3], "O174": [-1.33, -0.76, -2.42], "O193": [1.28, -1.56, 2.08], "O214": [-2.77, -0.21, 0.88], "O189": [-2.0, -2.49, -0.18], "O97": [-1.07, 1.12, 2.82], "O239": [1.56, 0.03, -2.86], "Al135": [-1.14, -2.5, -1.82], "O108": [-2.32, 2.41, 0.28], "O177": [3.36, 0.62, -0.72], "Zr30": [3.05, 1.42, 1.11]}, "PBEsol's initial-state changes of the near atoms' lines, with no hole, eV": {"O42 1s": 0.15, "Al143 2p": 0.46, "Zr34 3d": 0.23, "Zr32 3d": 0.7, "O68 1s": 0.61, "O203 1s": 0.11, "O187 1s": 0.15, "O174 1s": 0.35, "O193 1s": 0.17, "O214 1s": 0.14, "O189 1s": 0.27, "O97 1s": 0.96, "O239 1s": 0.23, "Al135 2p": 0.34, "O108 1s": 0.33, "O177 1s": 0.34, "Zr30 3d": 0.17}}, {"charge": "0", "net_spin_moment_mu_B": 0, "Fermi levels at which our DFT code's HSE06 has it lowest of the charges that stayed at the defect, in eV over the valence edge of amorphous ZrO₂ where that layer comes nearest, in a gap of 5.06 eV": [4.61, 5.06], "place": "0.3 Å into the amorphous Al₂O₃ from interface 2", "atoms_with_a_hole": [{"atom": "Zr32", "which": "2.1 Å from the defect's centre", "place": "0.4 Å into the amorphous ZrO₂ from interface 2", "bonds_angstrom": {"O42": 1.967, "O108": 2.024, "O187": 2.035, "O105": 2.178, "O203": 2.287}, "iao_charge": 1.42, "Zr 3d shift, eV": {"HSE06": -0.92, "r²SCAN": -0.84, "PBEsol": -0.73}, "parts_of_PBEsol's_shift_eV": {"initial_state": -0.49, "final_state": -0.24}, "change_eV": {"HSE06": -0.91, "r²SCAN": -0.83, "PBEsol": -0.73}, "parts_of_PBEsol's_change_eV": {"initial_state": -0.31, "final_state": -0.42}, "size_check_eV": 0.01}, {"atom": "Al143", "which": "1.6 Å from the defect's centre", "place": "2.0 Å into the amorphous Al₂O₃ from interface 2", "bonds_angstrom": {"O174": 1.811, "O239": 1.892, "O203": 1.962, "O68": 1.974}, "iao_charge": 0.9, "Al 2p shift, eV": {"HSE06": -0.54, "r²SCAN": -0.6, "PBEsol": -0.52}, "parts_of_PBEsol's_shift_eV": {"initial_state": 0.35, "final_state": -0.87}, "change_eV": {"HSE06": -0.67, "r²SCAN": -0.71, "PBEsol": -0.61}, "parts_of_PBEsol's_change_eV": {"initial_state": 0.09, "final_state": -0.7}, "size_check_eV": 0.01}, {"atom": "O97", "which": "4.9 Å from the defect's centre", "place": "4.0 Å into the amorphous ZrO₂ from interface 2", "bonds_angstrom": {"Zr10": 2.065, "Zr1": 2.112, "Zr33": 2.125}, "bond_angles_degrees": [105, 126, 129], "iao_charge": -0.78, "O 1s shift, eV": {"HSE06": -0.22, "r²SCAN": -0.21, "PBEsol": -0.19}, "parts_of_PBEsol's_shift_eV": {"initial_state": -0.19, "final_state": 0.0}, "change_eV": {"HSE06": 0.04, "r²SCAN": 0.03, "PBEsol": 0.02}, "parts_of_PBEsol's_change_eV": {"initial_state": 0.05, "final_state": -0.03}, "size_check_eV": 0.0}, {"atom": "O68", "which": "2.4 Å from the defect's centre", "place": "1.6 Å into the amorphous Al₂O₃ from interface 2", "bonds_angstrom": {"Al122": 1.779, "Al135": 1.835, "Al143": 1.974}, "bond_angles_degrees": [92, 120, 128], "iao_charge": -0.9, "O 1s shift, eV": {"HSE06": 1.09, "r²SCAN": 1.15, "PBEsol": 1.05}, "parts_of_PBEsol's_shift_eV": {"initial_state": 0.34, "final_state": 0.71}, "change_eV": {"HSE06": 0.11, "r²SCAN": 0.12, "PBEsol": 0.11}, "parts_of_PBEsol's_change_eV": {"initial_state": 0.47, "final_state": -0.36}, "size_check_eV": 0.0}], "near_atoms_angstrom": {"Al143": [-0.05, -1.62], "Zr34": [-0.55, -1.29, 1.25], "Zr32": [-0.45, 1.9], "O42": [-0.6, 0.66, 2.22], "O68": [0.54, -1.95, -1.28], "O203": [-0.07, 1.9, -1.55], "O193": [1.27, -1.48, 1.96], "O187": [1.49, 2.31, 0.28], "O174": [-1.3, -0.73, -2.45], "O214": [-2.77, -0.18, 0.88], "O189": [-2.0, -2.42, -0.19], "O239": [1.57, 0.07, -2.87], "Al135": [-1.14, -2.47, -1.82], "O108": [-2.34, 2.43, 0.2], "O177": [3.4, 0.68, -0.73], "Zr30": [3.07, 1.44, 1.15], "Al141": [1.28, 3.12, -1.36], "O97": [-1.76, 1.2, 4.37]}, "PBEsol's initial-state changes of the near atoms' lines, with no hole, eV": {"Al143 2p": 0.09, "Zr34 3d": -0.17, "Zr32 3d": -0.31, "O42 1s": 0.05, "O68 1s": 0.47, "O203 1s": 0.33, "O193 1s": 0.1, "O187 1s": 0.1, "O174 1s": 0.14, "O214 1s": -0.02, "O189 1s": -0.01, "O239 1s": -0.04, "Al135 2p": 0.14, "O108 1s": -0.08, "O177 1s": -0.04, "Zr30 3d": -0.01, "Al141 2p": 0.1}}], "agreement_of_the_functionals_on_the_changes": {"margin": 0.1, "all methods": {"on_each_atom's_sign": {"agree": 7, "disagree": 0, "too_close_to_tell": 1}, "on_each_pair's_order": {"agree": 26, "disagree": 0, "too_close_to_tell": 2}}, "r²SCAN against HSE06": {"on_each_atom's_sign": {"agree": 7, "disagree": 0, "too_close_to_tell": 1}, "on_each_pair's_order": {"agree": 26, "disagree": 0, "too_close_to_tell": 2}, "mean_difference": -0.0075, "mean_absolute_difference_as_percent_of_the_mean_size": 5.4, "mean_absolute_difference_in_changes_between_atoms_as_percent_of_their_mean_size": 5.2}, "PBEsol against HSE06": {"on_each_atom's_sign": {"agree": 7, "disagree": 0, "too_close_to_tell": 1}, "on_each_pair's_order": {"agree": 26, "disagree": 0, "too_close_to_tell": 2}, "mean_difference": -0.00375, "mean_absolute_difference_as_percent_of_the_mean_size": 11.5, "mean_absolute_difference_in_changes_between_atoms_as_percent_of_their_mean_size": 12.8}}, "median minutes for one hole on 32 CPUs, with each functional starting from the last one's orbitals": {"PBEsol": 2.9, "r²SCAN": 3.8, "HSE06": 25.9}, "run_times": ["single points of the ground state in VASP, in PBEsol, then r²SCAN, then HSE06, 3 runs (249 to 250 atoms): 2,434 to 3,022 s each on 32 vCPUs (AMD EPYC, Intel Xeon).", "single points with a core hole in VASP, in PBEsol, then r²SCAN, then HSE06, 24 runs (249 to 250 atoms): 1,350 to 2,804 s each on 32 vCPUs (AMD EPYC, Intel Xeon)."]}